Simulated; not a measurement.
{"formula": "NbVRu2Sb2", "space_group": "Pm", "property": "refractive index and optical absorption", "method": {"name": "r²SCAN by independent particles, moved to HSE06's gap, without excitons, local fields, phonons or spin–orbit coupling", "program": "dft"}, "notes": ["The onsets share the error of HSE06's gap. In our tests on 13 compounds of Ru, Rh or Os without moments, to which it gave under 2.3 eV, HSE06's gap was always wider than the measured one, by 0.35 eV on average.", "Coordinates of k are in the reciprocal axes of the conventional cell."], "caution": "Some of these results are doubtful; see the notes after them.", "values": {"refractive_index_at_long_wavelengths": 4.41, "electronic_permittivity": 19.5, "refractive_index_at_589_nm": 7.32, "refractive_index_at_589_nm_by_polarisation": {"along b": 7.18, "at 7° from a": 7.35, "nearly perpendicular to the ab plane": 7.42}, "birefringence_at_long_wavelengths": 0.017, "birefringence_at_589_nm": 0.239, "abbe_number": null, "onset_of_direct_absorption_at_1_per_μm_eV": 1.74, "onset_above_band_gap_eV": 0.73, "onset_of_direct_absorption_at_10_per_μm_eV": 2.0, "direct_absorption_at_589_nm_per_μm": 37, "efficiency_of_an_ideal_solar_cell_0.5_μm_thick_by_direct_absorption_percent": 15.5}, "structure": {"cell": {"a": 8.605, "b": 4.309, "c": 12.909, "beta": 109.46}, "sites": [["Nb", "1a", 0, 0, 0], ["Nb", "1a", 0.2472, 0, 0.4987], ["Nb", "1a", 0.498, 0, -0.0001], ["Nb", "1b", 0.624, 0.5, 0.7487], ["V", "1a", 0.7482, 0, 0.4963], ["V", "1b", 0.1211, 0.5, 0.7461], ["V", "1b", 0.3749, 0.5, 0.25], ["V", "1b", 0.8728, 0.5, 0.25], ["Ru", "1a", 0.1832, 0, 0.8709], ["Ru", "1a", 0.4394, 0, 0.3735], ["Ru", "1a", 0.6874, 0, 0.8746], ["Ru", "1a", 0.931, 0, 0.372], ["Ru", "1b", 0.0648, 0.5, 0.1284], ["Ru", "1b", 0.3064, 0.5, 0.6243], ["Ru", "1b", 0.5612, 0.5, 0.1275], ["Ru", "1b", 0.8129, 0.5, 0.6205], ["Sb", "1a", 0.1252, 0, 0.2512], ["Sb", "1a", 0.3714, 0, 0.749], ["Sb", "1a", 0.6229, 0, 0.2496], ["Sb", "1a", 0.8736, 0, 0.7447], ["Sb", "1b", 0.2477, 0.5, 0.9984], ["Sb", "1b", 0.4999, 0.5, 0.4976], ["Sb", "1b", 0.751, 0.5, 0.003], ["Sb", "1b", 0.9944, 0.5, 0.4955]], "relaxed_in": "r²SCAN", "starting_structure": "a calculated one from the Open Quantum Materials Database"}, "ground_state": {"method": "r²SCAN", "program": "dft", "energy_above_hull_meV_per_atom": 16, "magnetic_order": "none"}, "notes_on_the_results": {"notes": ["The shift to HSE06's gap, of 0.63 eV, is probably set by d or f levels. It would then be false for the other transitions, and this spectrum far from the real one.", "Every transition is moved up by 0.63 eV, which makes the least direct gap 1.25 eV, as in HSE06. The band gap in HSE06 is 1.01 eV, and without phonons nothing is absorbed between the two.", "The transition across r²SCAN's least direct gap, at a point near k = (0, 0, 0.22), is forbidden or nearly so: its Kane energy 2|p|²/m is under 0.01 eV. The first transition at that point whose mean Kane energy is 1 eV or more lies 0.95 eV higher.", "Direct absorption that is under 1 per μm, but can still matter in a thick piece, begins at the least direct gap of 1.25 eV.", "Some polarisation reaches 1 per μm at 1.68 eV, and at 1.84 eV all of them do, a spread of 0.16 eV. The first polarisation lies along b and the last nearly perpendicular to the ab plane, 90° apart.", "Up to 8 eV, the mean ε₂, smoothed by 0.1 eV, has peaks of 36 at 2.3 eV, 24 at 4.4 eV and 8.2 at 6.8 eV.", "Light of 589 nm lies above the direct gap, so the index there is the real part of a complex one, which we haven't tested and which can change fast with the wavelength. The mean index doesn't rise from 656 nm to 486, where it is 6.11 and 4.55, so it has no Abbe number.", "Sunlight (AM1.5G) offers 47.5 mA/cm² above the band gap of 1.01 eV, of which a film 500 nm thick on a mirror, with no reflection at its front, absorbs 23.8 by direct transitions. With only the radiative loss of a perfect absorber with that gap, a film's efficiency would be 15.5%. That is as uncertain as the absorption near the edge.", "The shift exceeds the gap that it corrects, so the strength of the absorption near the edge is uncertain. If p, d or f levels of Sb form a band edge, spin–orbit coupling mixes them, which can brighten a weak or forbidden transition, though not one that parity forbids, and can shrink the spread between polarisations.", "The remaining notes are on the crystal's structure and ground state.", "In r²SCAN, a gap as narrow as this crystal's is often half the real one, or less."], "on_the_method": {"known_error": "In our test on pyrite, in which so large a shift was set by d levels, this method put the edge of absorption over 1 eV too high."}}, "run_times": {"this_property": ["HSE06 single point with band energies (24 atoms, 50 k-points, bands at 10 k-points): 1.9 min on 32 vCPUs (AMD EPYC).", "r²SCAN single point with independent-particle optics (24 atoms, 80 k-points, 345 bands, k·p interpolation between the k-points): 2.0 min on 16 vCPUs (AMD EPYC).", "r²SCAN single point with independent-particle optics (24 atoms, 80 k-points, 1 k-point for the optics, 113 empty bands): 90 s on 16 vCPUs (AMD EPYC).", "Together these used 1.9 vCPU-hours."]}}